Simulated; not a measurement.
{"formula": "MgZr2Rh4Zn", "space_group": "R-3m", "property": "Bader charges", "method": {"name": "r²SCAN, with Bader's analysis of the density", "program": "our DFT code", "known_error": "In our tests on over 100 crystals, our DFT code's and VASP's mean charges of an element differed by 0.01 e in the median, and by about 0.3 e at most, in perchlorates, where our DFT code's match a calculation with all the electrons."}, "notes": ["Sites are numbered by element in the order of the structure's list, and are given only where an element's atoms differ by 0.05 e or more.", "A Bader charge is not an oxidation state: in a salt it's usually smaller, and in an alloy it also counts how the atoms share the space.", "Our own script averages the atoms' charges, and gives any maximum of the density on a bond between two like atoms of a non-metal or metalloid to those atoms.", "Electrons between the atoms, as in an electride, count as an atom's unless the density has a maximum there."], "values": {"mean_charges_e": {"Mg": 1.58, "Zr": 1.68, "Rh": -1.29, "Zn": 0.22}, "charges_of_unlike_sites_e": {"Rh1": -1.15, "Rh2": -1.43}, "mean_basin_volumes_Å3": {"Mg": 5.2, "Zr": 12.5, "Rh": 20.8, "Zn": 12.4}}, "structure": {"cell": {"a": 4.463, "c": 21.871}, "sites": [["Mg", "3a", 0, 0, 0], ["Zr", "6c", 0, 0, 0.2482], ["Rh", "6c", 0, 0, 0.1252], ["Rh", "6c", 0, 0, 0.3753], ["Zn", "3b", 0, 0, 0.5]], "relaxed_in": "r²SCAN", "starting_structure": "a calculated one from the Alexandria database"}, "ground_state": {"method": "r²SCAN", "program": "our DFT code", "energy_above_hull_meV_per_atom": 3, "magnetic_order": "none"}, "run_times": {"this_property": ["Our DFT code, r²SCAN single point with Bader charges (8 atoms, 864 k-points): 18 s on 4 vCPUs (AMD EPYC)."]}}